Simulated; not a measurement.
{"material": "ZnSe₀.₆₂₅Te₀.₃₇₅/In₀.₅₆₂₅Al₀.₄₃₇₅As₀.₈₇₅P₀.₁₂₅ on InP(110)", "family": "junctions between semiconductors of different families", "design": {"substrate": "InP", "face": "110", "first": "ZnSe0.625Te0.375", "second": "In0.5625Al0.4375As0.875P0.125"}, "junction": "ZnSe₀.₆₂₅Te₀.₃₇₅/In₀.₅₆₂₅Al₀.₄₃₇₅As₀.₈₇₅P₀.₁₂₅ on InP(110)", "substrate": "InP", "face": "110", "method": "VASP. Each layer is strained to the substrate's lattice and relaxed in r²SCAN+rVV10. Its band edges are HSE06's, plus the shift that spin–orbit coupling gives the valence edge in r²SCAN. A superlattice of the two, relaxed in r²SCAN, lines them up. An alloy's conduction edge is the centre of its lowest unfolded valley. Its valence edge comes from the centre of its cell's three top levels, split again by the standard three-band formula, with its parents' calculated splitting under this strain and the cell's own strength of spin–orbit coupling.", "check_against_measurements": {"summary": "Against 14 measured junctions between families, the barrier for holes missed by 0.38 eV on average and by up to 0.75. Ten have germanium or its tin alloy as one side, six of them from one laboratory, and all ten steps came out too large in size. Only two join a III–V to a II–VI, and both came out about 0.2 eV too small. The other two, with silicon and copper chloride, came out 0.6 eV too small, and silicon-rich layers were left out of these rules after that was seen. Ten were measured on (001), where the offset depends on the interface's make-up, and all were calculated on (110). Barriers for electrons missed by 0.34 on average, their changes were no better than predicting none, and the gaps weren't scored.", "properties": {"barrier for holes": {"bar": "missed, with values 0.38 eV off on average against a bar of 0.34, though its error in a change is 0.17 where predicting no change has 0.49", "least_change_taken_as_resolved": "0.65 eV"}}, "failed": {"barrier for electrons": "an error in a change of 0.34 eV, against a bar of 0.17 and 0.33 for predicting no change"}}, "limits": "The atoms are at rest and the interfaces abrupt. Each layer is taken as coherent and uniform, whether or not it could be grown so. This method's gaps are mostly too small, by up to about 0.3 eV in cubic III–V compounds, 0.5 in cubic II–VI ones and 0.9 in ZnO, so it can close a narrow gap that is really open. Real interfaces between families mix and dope each other, which is left out. Against the centre of the top levels in cells of 256 atoms, in r²SCAN without spin–orbit coupling, an alloy's valence edge was mostly within 0.04 eV, but up to 0.12 too low in alloys of very unlike anions, whose highest, partly localised level lay up to 0.18 above it. The small cell also mixes the valleys, so the conduction edge can lie 0.3 eV above the cell's lowest level, and is then uncertain by about 0.1.", "definition": "A barrier is the step in energy that a carrier meets in passing from the first layer into the second, as the mean of the superlattice's two interfaces. For electrons it is the second layer's conduction edge less the first's, and for holes the first layer's valence edge less the second's.", "barriers_eV": {"HSE06": {"electrons": -0.151, "holes": -0.266}, "HSE06 with spin–orbit coupling": {"electrons": -0.151, "holes": -0.195}}, "alignment_as_calculated": "of type I, with both carriers in the second layer, though its smaller barrier is near enough to zero for the method's error to change the type", "first_layer": {"material": "ZnSe0.625Te0.375", "cell": "one special quasirandom structure of 32 atoms", "unstrained_a_by_Vegards_law_A": 5.812, "mean_strain_in_plane_percent": 1.26, "strain_along_growth_axis_percent": -0.81, "mean_tensile_stress_in_plane_GPa": 1.5, "mean_bond_lengths_A": {"Zn–Se": 2.482, "Zn–Te": 2.619}, "band_gap_eV": {"HSE06": 1.901, "HSE06 with spin–orbit coupling": 1.74}, "HSE06_valleys_above_conduction_edge_eV": {"Γ": [0.0], "L": [0.96, 0.96, 1.11, 1.11], "X": [1.37, 1.37, 1.34], "Δ": [1.45, 1.45, 1.44]}, "splitting_of_top_two_valence_bands_from_its_parents_under_this_strain_eV": 0.093, "small_cells_own_highest_level_above_the_valence_edge_eV": 0.089, "structure_before_relaxing": {"cell_A": [[8.323, 0.0, 0.0], [0.0, 11.77, 0.0], [0.0, 0.0, 8.158]], "symbols": ["Zn", "Se", "Zn", "Se", "Zn", "Se", "Zn", "Se", "Zn", "Se", "Zn", "Se", "Zn", "Se", "Zn", "Te", "Zn", "Se", "Zn", "Se", "Zn", "Se", "Zn", "Te", "Zn", "Te", "Zn", "Te", "Zn", "Te", "Zn", "Te"], "positions_A": [[0.0, 0.0, 1.02], [0.0, 1.471, 3.059], [2.081, 2.942, 3.059], [2.081, 4.414, 1.02], [0.0, 0.0, 5.099], [0.0, 1.471, 7.138], [2.081, 2.942, 7.138], [2.081, 4.414, 5.099], [0.0, 5.885, 1.02], [0.0, 7.356, 3.059], [2.081, 8.828, 3.059], [2.081, 10.299, 1.02], [0.0, 5.885, 5.099], [0.0, 7.356, 7.138], [2.081, 8.828, 7.138], [2.081, 10.299, 5.099], [4.161, 0.0, 1.02], [4.161, 1.471, 3.059], [6.242, 2.942, 3.059], [6.242, 4.414, 1.02], [4.161, 0.0, 5.099], [4.161, 1.471, 7.138], [6.242, 2.942, 7.138], [6.242, 4.414, 5.099], [4.161, 5.885, 1.02], [4.161, 7.356, 3.059], [6.242, 8.828, 3.059], [6.242, 10.299, 1.02], [4.161, 5.885, 5.099], [4.161, 7.356, 7.138], [6.242, 8.828, 7.138], [6.242, 10.299, 5.099]]}, "structure_after_relaxing": {"cell_A": [[8.323, 0.0, 0.0], [0.0, 11.77, 0.0], [0.0, 0.0, 8.153]], "symbols": ["Zn", "Se", "Zn", "Se", "Zn", "Se", "Zn", "Se", "Zn", "Se", "Zn", "Se", "Zn", "Se", "Zn", "Te", "Zn", "Se", "Zn", "Se", "Zn", "Se", "Zn", "Te", "Zn", "Te", "Zn", "Te", "Zn", "Te", "Zn", "Te"], "positions_A": [[0.095, 0.093, 1.019], [0.032, 1.538, 3.021], [2.066, 2.958, 3.047], [2.05, 4.37, 1.019], [0.003, 0.204, 5.095], [0.032, 1.538, 7.169], [2.066, 2.958, 7.144], [2.03, 4.357, 5.095], [0.013, 5.828, 1.019], [0.04, 7.308, 3.026], [1.991, 8.847, 2.957], [2.052, 10.367, 1.019], [0.092, 5.923, 5.095], [0.04, 7.308, 7.165], [1.991, 8.847, 7.234], [2.052, 10.365, 5.095], [4.064, 0.058, 1.019], [4.129, 1.539, 3.022], [6.256, 2.858, 2.959], [6.284, 4.365, 1.019], [4.153, 0.165, 5.095], [4.129, 1.539, 7.169], [6.256, 2.858, 7.232], [6.269, 4.37, 5.095], [4.167, 5.655, 1.019], [4.131, 7.312, 3.027], [6.341, 8.734, 3.056], [6.267, 10.359, 1.019], [4.042, 5.749, 5.095], [4.131, 7.312, 7.164], [6.341, 8.734, 7.134], [6.267, 10.367, 5.095]]}}, "second_layer": {"material": "In0.5625Al0.4375As0.875P0.125", "cell": "one special quasirandom structure of 32 atoms", "unstrained_a_by_Vegards_law_A": 5.877, "mean_strain_in_plane_percent": 0.14, "strain_along_growth_axis_percent": -0.34, "mean_tensile_stress_in_plane_GPa": 0.3, "mean_bond_lengths_A": {"Al–As": 2.47, "Al–P": 2.397, "In–As": 2.621, "In–P": 2.566}, "band_gap_eV": {"HSE06": 1.485, "HSE06 with spin–orbit coupling": 1.394}, "HSE06_valleys_above_conduction_edge_eV": {"Γ": [0.0], "X": [0.65, 0.65, 0.55], "L": [0.61, 0.61, 0.65, 0.66], "Δ": [0.73, 0.72, 0.64]}, "splitting_of_top_two_valence_bands_from_its_parents_under_this_strain_eV": 0.01, "small_cells_own_highest_level_above_the_valence_edge_eV": 0.043, "structure_before_relaxing": {"cell_A": [[8.323, 0.0, 0.0], [0.0, 11.77, 0.0], [0.0, 0.0, 8.305]], "symbols": ["In", "As", "In", "As", "Al", "As", "In", "As", "Al", "As", "In", "As", "Al", "As", "Al", "As", "In", "As", "In", "As", "In", "P", "Al", "As", "In", "As", "Al", "P", "In", "As", "Al", "As"], "positions_A": [[0.0, 0.0, 1.038], [0.0, 1.471, 3.114], [2.081, 2.942, 3.114], [2.081, 4.414, 1.038], [0.0, 0.0, 5.19], [0.0, 1.471, 7.266], [2.081, 2.942, 7.266], [2.081, 4.414, 5.19], [0.0, 5.885, 1.038], [0.0, 7.356, 3.114], [2.081, 8.828, 3.114], [2.081, 10.299, 1.038], [0.0, 5.885, 5.19], [0.0, 7.356, 7.266], [2.081, 8.828, 7.266], [2.081, 10.299, 5.19], [4.161, 0.0, 1.038], [4.161, 1.471, 3.114], [6.242, 2.942, 3.114], [6.242, 4.414, 1.038], [4.161, 0.0, 5.19], [4.161, 1.471, 7.266], [6.242, 2.942, 7.266], [6.242, 4.414, 5.19], [4.161, 5.885, 1.038], [4.161, 7.356, 3.114], [6.242, 8.828, 3.114], [6.242, 10.299, 1.038], [4.161, 5.885, 5.19], [4.161, 7.356, 7.266], [6.242, 8.828, 7.266], [6.242, 10.299, 5.19]]}, "structure_after_relaxing": {"cell_A": [[8.323, 0.0, 0.0], [0.0, 11.77, 0.0], [0.0, 0.0, 8.283]], "symbols": ["In", "As", "In", "As", "Al", "As", "In", "As", "Al", "As", "In", "As", "Al", "As", "Al", "As", "In", "As", "In", "As", "In", "P", "Al", "As", "In", "As", "Al", "P", "In", "As", "Al", "As"], "positions_A": [[-0.067, -0.085, 0.999], [-0.01, 1.322, 3.2], [2.027, 2.957, 3.116], [1.979, 4.519, 1.024], [-0.037, -0.062, 5.216], [-0.119, 1.443, 7.154], [2.076, 2.919, 7.237], [1.987, 4.547, 5.187], [-0.034, 5.92, 0.996], [-0.125, 7.261, 3.099], [2.028, 8.809, 3.129], [2.086, 10.228, 0.926], [-0.041, 5.937, 5.216], [-0.012, 7.375, 7.255], [2.032, 8.809, 7.235], [1.984, 10.312, 5.298], [4.246, -0.052, 0.962], [4.166, 1.461, 3.095], [6.29, 2.971, 3.122], [6.347, 4.405, 0.916], [4.207, -0.022, 5.246], [4.276, 1.569, 7.254], [6.239, 2.923, 7.235], [6.338, 4.43, 5.3], [4.196, 5.931, 0.997], [4.273, 7.461, 3.107], [6.285, 8.838, 3.071], [6.254, 10.112, 1.028], [4.204, 5.943, 5.211], [4.166, 7.573, 7.241], [6.286, 8.837, 7.28], [6.347, 10.189, 5.182]]}}, "superlattice_before_relaxing": {"cell_A": [[8.323, 0.0, 0.0], [0.0, 11.77, 0.0], [0.0, 0.0, 32.872]], "symbols": ["Zn", "Se", "Zn", "Se", "Zn", "Se", "Zn", "Se", "Zn", "Se", "Zn", "Se", "Zn", "Se", "Zn", "Te", "Zn", "Se", "Zn", "Se", "Zn", "Se", "Zn", "Te", "Zn", "Te", "Zn", "Te", "Zn", "Te", "Zn", "Te", "Zn", "Se", "Zn", "Se", "Zn", "Se", "Zn", "Se", "Zn", "Se", "Zn", "Se", "Zn", "Se", "Zn", "Te", "Zn", "Se", "Zn", "Se", "Zn", "Se", "Zn", "Te", "Zn", "Te", "Zn", "Te", "Zn", "Te", "Zn", "Te", "In", "As", "In", "As", "Al", "As", "In", "As", "Al", "As", "In", "As", "Al", "As", "Al", "As", "In", "As", "In", "As", "In", "P", "Al", "As", "In", "As", "Al", "P", "In", "As", "Al", "As", "In", "As", "In", "As", "Al", "As", "In", "As", "Al", "As", "In", "As", "Al", "As", "Al", "As", "In", "As", "In", "As", "In", "P", "Al", "As", "In", "As", "Al", "P", "In", "As", "Al", "As"], "positions_A": [[0.095, 0.093, 1.019], [0.032, 1.538, 3.021], [2.066, 2.958, 3.047], [2.05, 4.37, 1.019], [0.003, 0.204, 5.095], [0.032, 1.538, 7.169], [2.066, 2.958, 7.144], [2.03, 4.357, 5.095], [0.013, 5.828, 1.019], [0.04, 7.308, 3.026], [1.991, 8.847, 2.957], [2.052, 10.367, 1.019], [0.092, 5.923, 5.095], [0.04, 7.308, 7.165], [1.991, 8.847, 7.234], [2.052, 10.365, 5.095], [4.064, 0.058, 1.019], [4.129, 1.539, 3.022], [6.256, 2.858, 2.959], [6.284, 4.365, 1.019], [4.153, 0.165, 5.095], [4.129, 1.539, 7.169], [6.256, 2.858, 7.232], [6.269, 4.37, 5.095], [4.167, 5.655, 1.019], [4.131, 7.312, 3.027], [6.341, 8.734, 3.056], [6.267, 10.359, 1.019], [4.042, 5.749, 5.095], [4.131, 7.312, 7.164], [6.341, 8.734, 7.134], [6.267, 10.367, 5.095], [0.095, 0.093, 9.172], [0.032, 1.538, 11.174], [2.066, 2.958, 11.2], [2.05, 4.37, 9.172], [0.003, 0.204, 13.248], [0.032, 1.538, 15.322], [2.066, 2.958, 15.296], [2.03, 4.357, 13.248], [0.013, 5.828, 9.172], [0.04, 7.308, 11.179], [1.991, 8.847, 11.109], [2.052, 10.367, 9.172], [0.092, 5.923, 13.248], [0.04, 7.308, 15.317], [1.991, 8.847, 15.387], [2.052, 10.365, 13.248], [4.064, 0.058, 9.172], [4.129, 1.539, 11.175], [6.256, 2.858, 11.111], [6.284, 4.365, 9.172], [4.153, 0.165, 13.248], [4.129, 1.539, 15.321], [6.256, 2.858, 15.384], [6.269, 4.37, 13.248], [4.167, 5.655, 9.172], [4.131, 7.312, 11.179], [6.341, 8.734, 11.209], [6.267, 10.359, 9.172], [4.042, 5.749, 13.248], [4.131, 7.312, 15.316], [6.341, 8.734, 15.287], [6.267, 10.367, 13.248], [8.256, 11.685, 17.304], [8.313, 1.322, 19.505], [2.027, 2.957, 19.421], [1.979, 4.519, 17.329], [8.286, 11.708, 21.521], [8.203, 1.443, 23.459], [2.076, 2.919, 23.542], [1.987, 4.547, 21.492], [8.289, 5.92, 17.301], [8.197, 7.261, 19.404], [2.028, 8.809, 19.434], [2.086, 10.228, 17.232], [8.281, 5.937, 21.521], [8.311, 7.375, 23.56], [2.032, 8.809, 23.541], [1.984, 10.312, 21.603], [4.246, 11.718, 17.267], [4.166, 1.461, 19.4], [6.29, 2.971, 19.427], [6.347, 4.405, 17.221], [4.207, 11.748, 21.551], [4.276, 1.569, 23.559], [6.239, 2.923, 23.54], [6.338, 4.43, 21.605], [4.196, 5.931, 17.302], [4.273, 7.461, 19.412], [6.285, 8.838, 19.376], [6.254, 10.112, 17.333], [4.204, 5.943, 21.516], [4.166, 7.573, 23.546], [6.286, 8.837, 23.586], [6.347, 10.189, 21.488], [8.256, 11.685, 25.588], [8.313, 1.322, 27.788], [2.027, 2.957, 27.704], [1.979, 4.519, 25.613], [8.286, 11.708, 29.804], [8.203, 1.443, 31.743], [2.076, 2.919, 31.826], [1.987, 4.547, 29.775], [8.289, 5.92, 25.584], [8.197, 7.261, 27.687], [2.028, 8.809, 27.718], [2.086, 10.228, 25.515], [8.281, 5.937, 29.805], [8.311, 7.375, 31.844], [2.032, 8.809, 31.824], [1.984, 10.312, 29.886], [4.246, 11.718, 25.55], [4.166, 1.461, 27.683], [6.29, 2.971, 27.71], [6.347, 4.405, 25.505], [4.207, 11.748, 29.835], [4.276, 1.569, 31.843], [6.239, 2.923, 31.823], [6.338, 4.43, 29.889], [4.196, 5.931, 25.585], [4.273, 7.461, 27.695], [6.285, 8.838, 27.659], [6.254, 10.112, 25.616], [4.204, 5.943, 29.799], [4.166, 7.573, 31.83], [6.286, 8.837, 31.869], [6.347, 10.189, 29.771]]}, "superlattice_after_relaxing": {"cell_A": [[8.323, 0.0, 0.0], [0.0, 11.77, 0.0], [0.0, 0.0, 32.872]], "symbols": ["Zn", "Se", "Zn", "Se", "Zn", "Se", "Zn", "Se", "Zn", "Se", "Zn", "Se", "Zn", "Se", "Zn", "Te", "Zn", "Se", "Zn", "Se", "Zn", "Se", "Zn", "Te", "Zn", "Te", "Zn", "Te", "Zn", "Te", "Zn", "Te", "Zn", "Se", "Zn", "Se", "Zn", "Se", "Zn", "Se", "Zn", "Se", "Zn", "Se", "Zn", "Se", "Zn", "Te", "Zn", "Se", "Zn", "Se", "Zn", "Se", "Zn", "Te", "Zn", "Te", "Zn", "Te", "Zn", "Te", "Zn", "Te", "In", "As", "In", "As", "Al", "As", "In", "As", "Al", "As", "In", "As", "Al", "As", "Al", "As", "In", "As", "In", "As", "In", "P", "Al", "As", "In", "As", "Al", "P", "In", "As", "Al", "As", "In", "As", "In", "As", "Al", "As", "In", "As", "Al", "As", "In", "As", "Al", "As", "Al", "As", "In", "As", "In", "As", "In", "P", "Al", "As", "In", "As", "Al", "P", "In", "As", "Al", "As"], "positions_A": [[0.078, 0.078, 0.954], [0.027, 1.529, 2.969], [2.064, 2.963, 3.041], [2.066, 4.464, 1.072], [-0.0, 0.209, 5.05], [0.03, 1.526, 7.131], [2.064, 2.943, 7.122], [2.019, 4.349, 5.087], [-0.005, 5.901, 0.916], [0.033, 7.292, 3.007], [1.994, 8.816, 2.91], [2.075, 10.337, 0.949], [0.087, 5.918, 5.074], [0.035, 7.306, 7.14], [1.99, 8.842, 7.171], [2.045, 10.362, 5.031], [4.086, 0.131, 0.932], [4.115, 1.527, 3.003], [6.235, 2.846, 2.894], [6.248, 4.378, 0.934], [4.148, 0.157, 5.065], [4.132, 1.53, 7.134], [6.258, 2.853, 7.172], [6.268, 4.359, 5.031], [4.169, 5.83, 0.832], [4.13, 7.289, 3.0], [6.333, 8.694, 3.036], [6.246, 10.316, 0.977], [4.033, 5.727, 5.059], [4.132, 7.31, 7.113], [6.339, 8.739, 7.108], [6.267, 10.366, 5.053], [0.09, 0.069, 9.126], [0.034, 1.529, 11.116], [2.068, 2.951, 11.156], [2.059, 4.372, 9.137], [-0.003, 0.182, 13.176], [0.006, 1.524, 15.245], [2.058, 2.977, 15.302], [2.035, 4.337, 13.207], [0.02, 5.826, 9.152], [0.043, 7.302, 11.167], [1.996, 8.839, 11.051], [2.056, 10.357, 9.111], [0.086, 5.883, 13.216], [-0.009, 7.289, 15.316], [1.976, 8.802, 15.329], [2.047, 10.349, 13.19], [4.068, 0.05, 9.135], [4.131, 1.527, 11.13], [6.258, 2.847, 11.046], [6.29, 4.362, 9.113], [4.162, 0.134, 13.19], [4.158, 1.548, 15.232], [6.264, 2.909, 15.38], [6.273, 4.344, 13.186], [4.18, 5.66, 9.123], [4.133, 7.3, 11.143], [6.34, 8.726, 11.241], [6.264, 10.338, 9.175], [4.055, 5.715, 13.203], [4.164, 7.376, 15.199], [6.341, 8.85, 15.5], [6.277, 10.342, 13.31], [8.284, 11.684, 17.397], [8.319, 1.341, 19.571], [2.015, 2.979, 19.404], [1.957, 4.433, 17.237], [8.292, 11.708, 21.574], [8.206, 1.455, 23.501], [2.08, 2.932, 23.552], [1.995, 4.557, 21.494], [8.31, 5.879, 17.368], [8.208, 7.268, 19.433], [2.021, 8.83, 19.483], [2.064, 10.205, 17.262], [8.29, 5.944, 21.554], [8.317, 7.384, 23.59], [2.037, 8.821, 23.593], [1.993, 10.322, 21.657], [4.212, 11.654, 17.363], [4.169, 1.496, 19.42], [6.308, 2.992, 19.493], [6.376, 4.388, 17.288], [4.211, 11.767, 21.573], [4.279, 1.579, 23.591], [6.24, 2.934, 23.59], [6.338, 4.451, 21.667], [4.18, 5.773, 17.487], [4.271, 7.485, 19.445], [6.299, 8.857, 19.432], [6.271, 10.15, 17.429], [4.205, 5.968, 21.558], [4.167, 7.58, 23.598], [6.287, 8.842, 23.619], [6.348, 10.197, 21.537], [8.26, 11.702, 25.635], [8.31, 1.326, 27.846], [2.025, 2.958, 27.733], [1.978, 4.517, 25.636], [8.289, 11.726, 29.877], [8.215, 1.435, 31.84], [2.075, 2.889, 31.778], [1.987, 4.573, 29.791], [8.293, 5.925, 25.61], [8.194, 7.268, 27.704], [2.029, 8.812, 27.765], [2.085, 10.239, 25.568], [8.285, 5.955, 29.827], [8.333, 7.384, 31.847], [2.05, 8.826, 31.858], [1.992, 10.327, 29.932], [4.244, 11.733, 25.592], [4.17, 1.471, 27.734], [6.292, 2.986, 27.77], [6.352, 4.409, 25.557], [4.208, 11.772, 29.902], [4.25, 1.553, 31.942], [6.225, 2.892, 31.852], [6.333, 4.445, 29.951], [4.195, 5.928, 25.628], [4.278, 7.471, 27.727], [6.286, 8.851, 27.644], [6.256, 10.132, 25.626], [4.197, 5.973, 29.843], [4.146, 7.502, 31.943], [6.265, 8.743, 31.71], [6.341, 10.207, 29.729]]}, "run_times": ["r²SCAN+rVV10 relaxation of a strained layer in VASP, 2 runs (32 atoms): 1,416 to 2,256 s each on 16 vCPUs (AMD EPYC).", "r²SCAN and HSE06 levels of a strained layer in VASP, 2 runs (32 atoms): 1,117 to 2,377 s each on 16 vCPUs (AMD EPYC).", "r²SCAN levels of a strained layer, without and with spin–orbit coupling, in VASP, 2 runs (32 atoms): 535 to 1,082 s each on 16 vCPUs (AMD EPYC).", "r²SCAN relaxation of the superlattice in VASP (128 atoms): 2,367 s on 60 vCPUs (AMD EPYC)."]}